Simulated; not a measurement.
{"property": "capture of carriers at a defect's level", "host": "α-Al₂O₃", "formula": "Al2O3", "space_group": "R-3c", "defect": "C on a site of Al next to Cl on a site of O", "symbol": "C_Al–Cl_O", "level": "(0/-1)", "method": "Every value is calculated by DFT, and not measured, in our plane-wave PAW DFT code. Each is under its method's name: the screened hybrid HSE06; DD-r²SCAN, which is r²SCAN with a share of 1/ε∞ = 0.322 of unscreened exact exchange; the middle-range hybrid HISS; or plain r²SCAN, whose gap is too narrow. The cell has 190 sites, on r²SCAN's lattice, with one mean-value k-point and smooth cutoffs centred on 510 eV (HSE06 and HISS) and 540 eV (DD-r²SCAN and r²SCAN). Each charge's start came from a search of many sites, shapes and spins in r²SCAN and HSE06, on an earlier build. HSE06 relaxed those starts. To find two states that a downhill path joins, one charge's structure is then given the other charge and relaxed. Each method relaxed both states at those spins, and followed each along the line through the minima, with closed shells kept unpolarised. Lower electronic states were searched for at both minima's structures, and not at the other points. The points take a looser SCF tolerance than the default, which moved a test's energy by under 0.2 meV. Where the carrier leaves its orbital on the defect, the difference of the two curves is extended as a straight line. Levels have Kumagai and Oba's correction (Phys. Rev. B 89, 195205), and count from that method's own band edges. The ions beyond the cell are added, as a second vibration that a point charge displaces, to the relaxation energies, Huang–Rhys factors, light, barriers and cross-sections. Cross-sections follow Alkauskas, Yan and Van de Walle (Phys. Rev. B 90, 075202), on each method's anharmonic curves. All take HSE06's electron–phonon coupling with the bands within 26 meV of the edge, uncorrected for the cell's charge, and a point charge's Sommerfeld factor at HSE06's harmonic mean mass. That analysis is by our own code. There is no spin–orbit coupling, dispersion term, vibrational entropy or narrowing of the gap by vibrations.", "lab_check": {"result": "This kind missed most of the marks that were set before it was compared with measurements. Only its levels passed. The figures are HSE06's, mostly for Si, Ge and GaN, and no gate oxide or silicon nitride was checked.", "levels": "Passed in HSE06 and DD-r²SCAN, and missed in the other two. 55 of 57 were found, and missed by 0.13 eV on average (10% of the gap), and by up to 0.67. DD-r²SCAN's missed by 0.13, HISS's by 0.18 and r²SCAN's by 0.28. Differences within a host missed by 0.14 eV, which is 90% of their mean size, though those over 0.2 eV had the right sign in 93% of pairs. The only three in oxides (Ga₂O₃ and ZnO) were all about 0.4 eV too shallow (34 to 71% of their depth). HSE06's gaps of GaN and AlN are 8% too narrow, and the other hybrids' 5 to 16% too wide. Oxides' gaps may be further off.", "relaxation_energies": "Missed. 20 were too large by 0.17 eV on average (53% of the measured mean), as an offset and not a factor, and the other hybrids' were larger still. In GaN about 0.07 eV of that comes from how the measured ones are defined. Changes within a host were good to 28%, and those over 0.1 eV had the right sign in 96% of pairs. Ten phonon energies were 37% too low, largely as they leave out the ions beyond the cell.", "light": "Missed. All 16 energies were too low, by 0.45 eV on average (17%; DD-r²SCAN's missed by 12% and HISS's by 11%) and by up to 1.3 in ZnO, though changes over 0.2 eV within a host all had the right sign. Ten widths in GaN were within 11% on average, but their order was unreliable.", "cross_sections": "Missed badly. 30 of 44 got a value. The 16 that release under three times their relaxation energy were off by a median factor of 10, and by up to 10⁵. The other 14 were off by a median factor of about 6,000, and by up to 10¹⁰ or more, nearly all too low, as were all 7 at attractive centres.", "barriers": "Missed. The cross-sections' own had a value for only 11, which missed by 0.02 eV on average, or as much as their size. Of the 16 classical barriers on the curves, 8 were under 0.1 eV, and the rest were 0.12 to 2.3 eV. So a high barrier or a small cross-section here doesn't show that the real capture is slow."}, "known_error": "A random sample, of 69 levels of 25 defects, was repeated in HSE06 in a cell about twice as large, at one k-point. In gaps over 2 eV the levels moved by 0.3% of the gap on average, the relaxation energies by 1.5% of their mean and the barriers by 5% of theirs. In narrower gaps those were 1.3%, 7% and 27%, the last mostly in a few cases. Cross-sections typically moved under twofold, but at worst by over 10⁵ (in Ge). By the later, fuller set of those repeats, about one in nine distances between the minima, and one in seven Huang–Rhys factors, moved by 10% or more. Searching 26 crossings in all coordinates changed their barriers by about 20% of their mean, and lowered 5 by over 0.1 eV. In a small cell, VASP's HSE06 repeated 172 sums of the two relaxation energies to 0.3% of their mean in the wider gaps, and to 0.5% in the narrower. In one more it ended in another electronic state, and was 55% higher. A barrier that rests on an extended curve is rough. Searching 61 defects again, with three times the random moves, found a lower state at 7 of their 183 stable charges (4%).", "definitions": "Q is the mass-weighted distance along the straight line from the higher charge's minimum (x = 0) to the lower's (x = 1). A charge's relaxation energy is its energy at the other's structure above its own minimum. Its phonon energy is from the cell's curvature along Q about that minimum, and its Huang–Rhys factor counts the phonons in its relaxation. A barrier on the curves is the least classical energy at which the two states meet, with the carrier at its band's edge. Tunnelling or a crossing off the line can make a real activation energy far lower, and a repulsive centre's field adds to it. Marcus's is (released − λ)²/4λ, for the mean relaxation energy λ, where the two are within twofold. A capture is inverted if it releases more than the final charge's relaxation energy. Light's energies are vertical ones, between the level and that band's edge. They're given where they lie in the gap and both charges keep the carrier on the defect, and don't show that it glows. A width is at half height, for a Gaussian. It takes one vibration along the line for all those in the cell, and so is narrower than they would give wherever soft and stiff ones both take part. A cross-section is for direct capture by many phonons alone, into one final structure, and is the coefficient over √(3kT/m), with the density-of-states mass. It leaves out capture through excited or hydrogen-like states, other vibrations, Auger capture and light, so a real one can be far larger. The carrier is taken to be in its band, though many oxides trap holes by themselves. A host's atom between the sites, with an empty site beside it, has sometimes just swung aside by about 1 Å, with its bonds whole. A small v is a vacancy.", "notes_with_values_in_HSE06_unless_they_name_another_method": ["Some of these results are doubtful; see the notes after them."], "band_gap_eV": {"HSE06": 8.11, "DD-r²SCAN": 10.15, "HISS": 9.45, "r²SCAN": 7.15}, "level_above_valence_band_eV": {"HSE06": 5.27, "DD-r²SCAN": 6.15, "HISS": 5.87, "r²SCAN": 4.26}, "distance_between_the_minima_u½Å": {"HSE06": 4.34, "DD-r²SCAN": 4.47, "HISS": 4.45, "r²SCAN": 4.22}, "longest_move_of_an_atom_Å": {"HSE06": 0.73, "DD-r²SCAN": 0.75, "HISS": 0.75, "r²SCAN": 0.71}, "part_of_each_relaxation_energy_from_ions_beyond_the_cell_eV": 0.39, "states": [{"charge": 0, "net_spin_μB": 0, "structure_in_HSE06": "One C lies between the sites, with 2 O at 1.24 to 1.37 Å and 1 Al at 1.95 Å. One Cl lies on a 4-fold site of O, with 3 Al at 2.16 to 2.33 Å, 1 C at 2.35 Å and 5 O at 2.53 to 2.77 Å. A 6-fold site of Al is empty, 1.73 Å from the C and 1.63 Å from the Cl. Those two atoms are 2.35 Å apart. Of the host's other atoms, these have drawn apart: Al–O from 1.86 to 2.59 Å.", "relaxation_energy_eV": {"HSE06": 2.6, "DD-r²SCAN": 2.79, "HISS": 2.91, "r²SCAN": 2.21}, "phonon_energy_meV": {"HSE06": 91, "DD-r²SCAN": 95, "HISS": 98, "r²SCAN": 82}, "Huang_Rhys_factor": {"HSE06": 28.0, "DD-r²SCAN": 29.0, "HISS": 29.0, "r²SCAN": 26.0}}, {"charge": -1, "net_spin_μB": 1, "structure_in_HSE06": "One C lies 0.75 Å from a 4-fold site of O, with 1 O at 1.21 Å and 1 Al at 1.89 Å. One Cl lies 0.33 Å from a 4-fold site of O, with 3 Al at 2.20 to 2.32 Å, 1 C at 2.34 Å and 8 O at 2.70 to 2.83 Å. A 6-fold site of Al is empty, 1.79 Å from the C and 1.54 Å from the Cl. Those two atoms are 2.34 Å apart. Of the host's other atoms, these have drawn apart: Al–O from 1.86 to 2.69 Å. Only an atom's twelve nearest neighbours are counted, and others may be as near as the last.", "relaxation_energy_eV": {"HSE06": 1.44, "DD-r²SCAN": 1.64, "HISS": 1.55, "r²SCAN": 1.53}, "phonon_energy_meV": {"HSE06": 47, "DD-r²SCAN": 48, "HISS": 48, "r²SCAN": 47}, "Huang_Rhys_factor": {"HSE06": 26.0, "DD-r²SCAN": 29.0, "HISS": 28.0, "r²SCAN": 28.0}}], "electron_capture": {"reaction": "C_Al–Cl_O(0) + e⁻ → C_Al–Cl_O(-1)", "centre": "neutral", "energy_released_eV": {"HSE06": 2.84, "DD-r²SCAN": 4.0, "HISS": 3.58, "r²SCAN": 2.89}, "Marcus's_barrier_eV": {"HSE06": 0.08, "DD-r²SCAN": 0.36, "HISS": 0.2, "r²SCAN": 0.14}, "emitted_light_eV": {"HSE06": 1.4, "DD-r²SCAN": 2.36, "HISS": 2.02, "r²SCAN": 1.36}, "its_width_at_0_K_eV": {"HSE06": 0.59, "DD-r²SCAN": 0.61, "HISS": 0.61, "r²SCAN": 0.59}, "absorbed_light_that_frees_the_carrier_eV": {"HSE06": 5.44, "DD-r²SCAN": 6.79, "HISS": 6.48, "r²SCAN": 5.1}, "doubts_on_the_cross_section": "In HSE06, DD-r²SCAN, HISS and r²SCAN the curves cross close to the minimum at which the coupling was taken, where a coupling that is linear in the move vanishes, so the cross-section may be off tenfold or more, mostly by being too small. With the coupling at C_Al–Cl_O(-1) instead, HSE06 gives 7e-22 cm², though that coupling may be another orbital's.", "direct_multiphonon_cross_section_at_300_K_cm²": {"HSE06": 5.5e-20, "DD-r²SCAN": 3e-24, "HISS": 1.4e-22, "r²SCAN": 7.4e-20}, "its_range_among_the_hybrids_in_decades": 4.3, "in_HSE06": {"coupling_eV_per_u½Å": 0.046, "coupling_taken_at": "C_Al–Cl_O(0)", "Sommerfeld_factor_at_300_K": 1.0, "coefficient_at_300_K_cm³_per_s": 1e-12, "cross_section_cm²": {"150 K": 6.1e-20, "450 K": 7.5e-20}, "its_activation_energy_near_300_K_eV": 0.01}}, "hole_capture": {"reaction": "C_Al–Cl_O(-1) + h⁺ → C_Al–Cl_O(0)", "centre": "attractive", "energy_released_eV": {"HSE06": 5.27, "DD-r²SCAN": 6.15, "HISS": 5.87, "r²SCAN": 4.26}, "barrier_on_the_curves_eV": {"HSE06": "not found, as too few points count", "DD-r²SCAN": "not found, as the level stops moving", "HISS": "not found, as the level stops moving", "r²SCAN": "not found, as too few points count"}, "Marcus's_barrier_eV": {"HSE06": 1.31, "DD-r²SCAN": 1.75, "HISS": 1.48, "r²SCAN": 0.76}, "emitted_light_eV": {"HSE06": 2.68, "DD-r²SCAN": 3.36, "HISS": 2.96, "r²SCAN": 2.05}, "absorbed_light_that_frees_the_carrier_eV": {"HSE06": 6.71, "DD-r²SCAN": 7.79, "HISS": 7.42, "r²SCAN": 5.79}, "no_cross_section": "The curves give none."}, "agreement_between_methods": {"the_level_lies": {"in the gap's upper half": "HSE06, DD-r²SCAN, HISS and r²SCAN"}, "the_electron's_capture_is": {"inverted": "HSE06, DD-r²SCAN, HISS and r²SCAN"}, "the_hole's_capture_is": {"inverted": "HSE06, DD-r²SCAN, HISS and r²SCAN"}, "range_of_λ_among_the_hybrids_as_percent_of_its_mean": 10}, "atoms_in_HSE06": {"orbital_that_takes_the_carrier": "By Löwdin's projections at x = 0.43 and one k-point, which can make like atoms differ, it has 65% on C1 (mostly p) and 15% on O1 (mostly p), and 0% on the half of the atoms that is furthest from the defect.", "bonds_and_near_distances_that_change_most_Å_from_0_to_-1": ["O2–C1 1.369 → 2.435", "Al5–O2 2.420 → 1.875", "Al3–O2 2.104 → 1.781", "Al3–O7 1.895 → 2.074", "O1–Al6 2.070 → 1.904", "Al5–O8 1.831 → 1.963"], "columns": "atom | place at x = 0, in Å from the defect's middle | move to x = 1, in Å | moments at x = 0 and 1, in μB | Bader charges likewise", "nearest_atoms": ["C1 | -0.54 -1.14 -0.10 | -0.22 0.03 0.28 | 0.00 0.55 | 1.08 0.47", "Cl1 | 0.98 0.57 0.45 | -0.08 -0.04 -0.05 | 0.00 0.01 | -0.83 -0.82", "O1 | -1.58 -0.53 0.18 | -0.13 0.12 0.26 | 0.00 0.16 | -1.44 -1.47", "O2 | 0.06 -0.99 -1.32 | 0.38 0.20 -0.59 | 0.00 0.08 | -1.45 -1.67", "Al1 | -0.21 -2.36 1.38 | -0.01 -0.05 0.05 | 0.00 0.07 | 2.56 2.55", "O3 | -1.23 2.22 0.53 | -0.02 0.01 0.01 | 0.00 0.00 | -1.69 -1.69", "O4 | 0.28 1.87 -1.82 | 0.03 0.05 -0.01 | 0.00 0.00 | -1.70 -1.70", "Al3 | 2.09 -0.96 -0.79 | -0.14 0.05 -0.20 | 0.00 0.01 | 2.57 2.58", "O5 | -2.07 0.60 -1.93 | 0.05 -0.04 0.07 | 0.00 0.00 | -1.70 -1.70", "Al4 | 2.06 -0.85 1.95 | -0.03 -0.02 -0.08 | 0.00 0.00 | 2.58 2.58", "O6 | 1.49 -2.20 0.60 | -0.09 0.01 -0.04 | 0.00 0.00 | -1.72 -1.72", "Al5 | -0.56 0.69 -2.95 | 0.12 -0.12 0.11 | 0.00 0.00 | 2.59 2.59", "O7 | 3.44 -0.79 0.53 | -0.04 -0.01 -0.03 | 0.00 0.00 | -1.73 -1.72", "Al6 | -2.87 -0.81 1.78 | -0.04 0.00 0.09 | 0.00 0.02 | 2.59 2.58", "O8 | -1.41 1.99 -3.92 | 0.03 -0.04 0.04 | 0.00 0.00 | -1.73 -1.72"]}, "curves_in_HSE06": {"columns": "x | Q in u½Å | the cell's energy in eV above its own minimum, of C_Al–Cl_O(0) | of C_Al–Cl_O(-1). Brackets mark a point that the curve leaves out, as one charge's electrons are changing their state there or before it, and a dash one that wasn't obtained.", "points": ["-0.28 | -1.23 | 2.673 | 5.177", "-0.23 | -0.99 | 1.452 | 3.649", "-0.16 | -0.71 | 0.615 | 2.453", "-0.13 | -0.58 | 0.377 | 2.056", "0.00 | 0.00 | 0.000 | 1.045", "0.14 | 0.62 | 0.196 | 0.724", "0.29 | 1.24 | 0.546 | 0.672", "0.43 | 1.86 | 0.893 | 0.680", "0.57 | 2.48 | 1.208 | 0.659", "0.71 | 3.10 | (1.512) | 0.391", "0.86 | 3.72 | (1.833) | 0.101", "1.00 | 4.34 | (2.202) | 0.000", "1.17 | 5.07 | (2.737) | 0.144", "1.34 | 5.83 | (3.453) | 0.603", "1.52 | 6.61 | (4.398) | 1.400", "1.71 | 7.43 | (5.662) | 2.594"]}, "host_crystal": {"primitive_cell_Å": ["-4.7596 0.0000 0.0000", "2.3798 -4.1219 0.0000", "-2.3798 1.3740 4.3321"], "supercell_matrix": [[-2, -3, -1], [0, 2, -1], [3, 0, -1]], "nearest_image_Å": 12.7, "means_over_directions_in_r²SCAN": {"optical_permittivity": 3.1, "static_permittivity": 10.1, "mean_longitudinal_optical_phonon_meV": 108}, "masses_of_one_band_and_valley_in_HSE06": {"electron": {"density_of_states": 0.38, "harmonic_mean": 0.38}, "hole": {"density_of_states": 2.1, "harmonic_mean": 0.9}}}, "notes_on_the_results": {"notes_with_values_in_HSE06_unless_they_name_another_method": ["This C_Al–Cl_O(0) lies 0.22 eV above the lowest that was found at that charge, and so is metastable. The level between the two charges' lowest states is at 5.50 eV from the valence band's edge.", "In C_Al–Cl_O(0), C has left its site.", "C_Al–Cl_O(-1) is never the lowest charge (a negative U), by at least 0.16 eV: 0 and -2 are equal at 5.34 eV from the valence band's edge.", "In HSE06, DD-r²SCAN, HISS and r²SCAN the carrier changes its orbital on the defect between the minima. The curves keep to one orbital, so barriers beyond that change are less sure.", "In HSE06, DD-r²SCAN, HISS and r²SCAN an atom moves by over 0.6 Å, so one straight vibration describes the change only roughly.", "In DD-r²SCAN and HISS the level stops moving along the line before it reaches the valence band. An excited state, which an extended curve may follow, or other motions could still take it there, so this doesn't show that holes are captured slowly."]}, "run_times": ["HSE06 relaxation and search for lower electronic states in our DFT code, 4 runs (190 atoms): 26 to 40 s each on one H100.", "HSE06 in our DFT code: both charges' relaxations, the points of both curves, and the searches for lower electronic states (190 atoms): 215 s on one H100.", "HSE06 relaxation of the perfect supercell, and band edges in the primitive cell, in our DFT code (190 atoms): 22 s on one H200.", "HSE06 electron–phonon couplings with the band edges in our DFT code (190 atoms): 126 s on one H100.", "DD-r²SCAN in our DFT code: both charges' relaxations, the points of both curves, and the searches for lower electronic states (190 atoms): 244 s on one H100.", "DD-r²SCAN relaxation of the perfect supercell, and band edges in the primitive cell, in our DFT code (190 atoms): 14 s on one H200.", "HISS in our DFT code: both charges' relaxations, the points of both curves, and the searches for lower electronic states (190 atoms): 333 s on one H100.", "HISS relaxation of the perfect supercell, and band edges in the primitive cell, in our DFT code (190 atoms): 28 s on one H200.", "r²SCAN in our DFT code: both charges' relaxations, the points of both curves, and the searches for lower electronic states (190 atoms): 714 s on 32 vCPUs (Intel Xeon 6975P-C).", "r²SCAN relaxation of the perfect supercell, and band edges in the primitive cell, in our DFT code (190 atoms): 12 s on 32 vCPUs (AMD EPYC)."]}